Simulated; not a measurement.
{"formula": "V2Fe2Co2GeSi", "space_group": "P-4m2", "property": "Bader charges", "method": {"name": "r²SCAN, with Bader's analysis of the density", "program": "our DFT code", "known_error": "In our tests on over 100 crystals, our DFT code's and VASP's mean charges of an element differed by 0.01 e in the median, and by about 0.3 e at most, in perchlorates, where our DFT code's match a calculation with all the electrons."}, "notes": ["A Bader charge is not an oxidation state: in a salt it's usually smaller, and in an alloy it also counts how the atoms share the space.", "Our own script averages the atoms' charges, and gives any maximum of the density on a bond between two like atoms of a non-metal or metalloid to those atoms.", "Electrons between the atoms, as in an electride, count as an atom's unless the density has a maximum there.", "The remaining notes are on the crystal's structure and ground state.", "r²SCAN puts the magnetic metals Cr, Fe and Co too low in energy beside many of their compounds, so one that has been made can seem unstable, most of all where that element is among its competing phases.", "r²SCAN can give a metal moments that are too large, or that the real one lacks, and can choose the wrong order."], "values": {"mean_charges_e": {"V": 1.04, "Fe": -0.4, "Co": -0.39, "Ge": -0.35, "Si": -0.16}, "mean_basin_volumes_Å3": {"V": 9.2, "Fe": 11.7, "Co": 11.4, "Ge": 13.8, "Si": 12.5}}, "structure": {"cell": {"a": 4.001, "c": 5.678}, "sites": [["V", "1a", 0, 0, 0], ["V", "1c", 0.5, 0.5, 0.5], ["Fe", "2g", 0, 0.5, 0.2547], ["Co", "2g", 0, 0.5, 0.7438], ["Ge", "1b", 0.5, 0.5, 0], ["Si", "1d", 0, 0, 0.5]], "relaxed_in": "r²SCAN", "starting_structure": "a calculated one from the Open Quantum Materials Database"}, "ground_state": {"method": "r²SCAN", "program": "our DFT code", "energy_above_hull_meV_per_atom": 88, "magnetic_order": "ferromagnetic"}, "run_times": {"this_property": ["Our DFT code, r²SCAN single point with Bader charges (8 atoms, 864 k-points, spin-polarised): 1.8 min on 4 vCPUs (AMD EPYC)."]}}